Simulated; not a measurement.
{"formula": "V3S4", "space_group": "P6_3/m", "property": "phonon-limited electrical resistivity", "method": {"name": "An attempt at harmonic phonons and their coupling to the electrons by linear response in r²SCAN, without spin–orbit coupling, and then at the Boltzmann equation, whose result our own script scales to the converged plasma energy", "program": "dft", "known_error": "In our tests it gave 0.35 to 1.6 times the measured resistivities of 37 compounds, and typically 0.85 times."}, "notes": ["The DFT code relaxed the crystal again in r²SCAN, where its volume is 10.2% smaller, its cell's proportions change by 3% and its atoms move by up to 0.15 Å. Linear response gave its harmonic phonons and their coupling to the electrons, on a mesh that stands for a supercell 13 Å wide. The electrons' smearing of 0.4 eV, with which the phonons were calculated, can hide a weak charge-density wave. For the sums over the Fermi surface, the phonons and their coupling were interpolated onto a much denser mesh.", "The remaining notes are on the crystal's structure and ground state.", "A real form can lie above another if it is made at high pressure or temperature. DFT can also misrank two forms, as r²SCAN puts rutile above anatase, and hcp Co above bcc.", "r²SCAN can give a metal moments that are too large, or that the real one lacks, and can choose the wrong order.", "r²SCAN's large moments on V made several metals' volumes over 5% too large in our tests."], "caution": "Some of these results are doubtful; see the notes after them.", "values": {"resistivity_300K_microohm_cm": null}, "structure": {"cell": {"a": 9.297, "c": 3.442}, "sites": [["V", "6h", 0.4857, 0.1306, 0.25], ["S", "2c", "1/3", "2/3", 0.25], ["S", "6h", 0.3551, 0.3091, 0.25]], "relaxed_in": "r²SCAN", "starting_structure": "a measured one from the Crystallography Open Database"}, "ground_state": {"method": "r²SCAN", "program": "dft", "energy_above_hull_meV_per_atom": 47, "magnetic_order": "antiferromagnetic"}, "notes_on_the_results": {"notes": ["No value is given. The ground state has moments, which a run in PBEsol didn't keep, and this calculation is of the crystal without them.", "The run for the linear response has 4.2 times as many states at the Fermi level as the ground state's, so its coupling could be that of another state. Relaxed again, its volume is 10.2% smaller, its cell's proportions change by 3% and its atoms move by up to 0.15 Å. The run's numbers follow all the same. They may be far off.", "By the Boltzmann equation, phonons give a perfect crystal 357 μΩ cm at 300 K, as the inverse of its mean conductivity. It is 443 in the plane of a and b, and 257 along c.", "Carriers, in r²SCAN: a plasma energy of 1.82 eV, 0.63 states per eV per atom at the Fermi level, and a root mean square speed of 0.18 × 10⁶ m/s. The plasma energy is a root mean square over directions. It is 1.38 in the plane of a and b, and 2.47 along c. The density of states is averaged over much less than 0.1 eV, and a mean over that range differs from it.", "Scattering: λ = 1.04, and λ_tr = 1.29 with each collision counted by how much it turns the current. Half of λ_tr comes from phonons under 14.0 meV. The lifetime, by Drude's formula, is 4.15 fs.", "In μΩ cm, the resistivity is 1207 λ_tr over the square of the plasma energy in eV, times 0.95 for how fully 300 K excites the phonons, and times 0.80 for the rest: the current favours the states that scatter least, and the bands change within kT of the Fermi level. With only the temperature and the phonons' excitation changed, as in Ziman's formula, it rises by 0.366% per K at 300 K, and falls to 57 μΩ cm at 77 K, where that formula errs high. Half of the resistivity at 77 K comes from phonons under 12.5 meV.", "The mean free path, weighted by the current, is 1.12 nm. That is so short that a real crystal's resistivity would begin to saturate, below this value. A square wire 8 nm wide along c, the best of three directions at right angles, would have 272 μΩ cm, if its walls scatter every electron diffusely. Wires in other directions may differ: in our two tests on cubic metals, they gave up to 7% more in NiAl, and about twice as much in ReO₃.", "By Drude's formula, the resistivity is scaled from the plasma energy on the Fermi surface's mesh to the converged one. The mean free path isn't scaled, and its change with the mesh isn't given. With an eighth of the points on the mesh for the Fermi surface, the resistivity comes out 3% lower, and changes by up to 6% along single directions, and the wire's differs by 15%. That is usually mostly the coarser mesh's own error, and no error bar. The full mesh's density of states is within 3% of the converged one. The phonons' own mesh wasn't refined.", "The Fermi level lies on a narrow peak, where the density of states is 30% above its mean over about 0.2 eV either way. The smeared phonons don't feel that peak, and scattering would wash it out, so λ may be too high. Spin fluctuations are left out, and if they are strong here they would add to the resistivity.", "The remaining notes are on the crystal's structure and ground state.", "Its volume ends 8% larger than in the measured structure from which it began, which is beyond the usual error.", "The crystal lies 47 meV per atom above another structure of this formula, a measured one (COD 1537894) in space group C2/m.", "A non-collinear magnetic order, of which none was calculated, is likely to be lower.", "In its magnetic order, a distortion strains the crystal by up to 0.8% and shifts atoms by up to 0.04 Å, which is averaged out in the structure that is given.", "The ground state's bands, in r²SCAN, touch or overlap only slightly, and that functional can close a real gap."]}, "run_times": {"this_property": ["r²SCAN single point (14 atoms, 63 k-points): 9 s on 4 vCPUs (AMD EPYC).", "r²SCAN single point (14 atoms, 540 k-points): 9 s on 16 vCPUs (AMD EPYC).", "r²SCAN relaxation, 2 runs (14 atoms): 8 s (192 k-points, 5 steps) and 17 s (176 k-points, 9 steps) on 16 vCPUs (AMD EPYC).", "r²SCAN DFPT electron–phonon coupling with its ground state, Boltzmann resistivity and Eliashberg equations (14 atoms, 432 k-points, 16-point q-mesh, 5,488-point fine k- and q-mesh): 5.9 h on 60 vCPUs (AMD EPYC).", "Together these used 357 vCPU-hours."]}}